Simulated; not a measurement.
{"material": "amorphous Sb₂₆Se₇₄", "nominal_atomic_percent": {"Sb": 26.0, "Se": 74.0}, "how_its_cells_were_made": "A learned potential (a NEP) made 4 melts of about 100 atoms. Molecular dynamics on the forces of r²SCAN+rVV10, by our DFT code at Γ and a low cutoff, cooled them from 1200 to 300 K at 14 K/ps, under 0.3 GPa. The same functional and build, without spin, then relaxed each glass's atoms and volume at 0 K. The load was chosen to bring six trial glasses near their measured densities when a learned potential cooled them. So fast a quench leaves more disorder than a real glass has, and keeps some of its melt's bonds. The composition may really crystallise or unmix.", "cell": "Number 4 of 4. One cell's values scatter about the glass's.", "atoms_in_the_cell": {"Sb": 26, "Se": 74}, "structure": {"method": "A quench on DFT's forces, last relaxed in r²SCAN+rVV10 by our DFT code.", "cubic_cell_side_angstrom": 14.538, "positions_angstrom": {"Sb": [[8.21, 12.29, 4.01], [7.11, 7.01, 0.71], [4.33, 13.93, 6.17], [3.13, 5.04, 5.6], [6.69, 8.34, 6.07], [14.41, 13.15, 8.02], [8.57, 3.23, 7.23], [11.96, 13.56, 4.26], [12.1, 3.06, 10.42], [3.31, 10.3, 6.11], [1.59, 1.38, 12.06], [8.57, 14.4, 0.84], [3.42, 8.09, 13.95], [11.88, 8.99, 5.56], [5.97, 2.32, 4.42], [3.34, 4.86, 1.25], [11.14, 7.35, 2.09], [14.04, 6.15, 4.58], [5.94, 1.69, 11.8], [7.74, 10.88, 13.95], [12.43, 2.93, 6.18], [4.43, 8.36, 10.45], [13.59, 12.3, 11.66], [8.47, 5.39, 11.27], [13.97, 12.08, 0.97], [3.53, 0.46, 0.63]], "Se": [[2.55, 10.27, 1.66], [3.75, 14.37, 12.64], [5.59, 2.08, 1.0], [9.36, 1.15, 11.98], [13.18, 4.4, 13.79], [0.06, 3.67, 4.86], [10.25, 1.42, 8.16], [13.68, 3.55, 8.41], [10.09, 10.99, 12.82], [5.42, 4.96, 4.38], [1.83, 2.33, 0.01], [1.77, 6.08, 14.14], [3.8, 3.25, 11.18], [12.4, 9.58, 9.77], [10.37, 9.99, 8.68], [3.49, 1.47, 4.84], [11.87, 2.53, 14.14], [6.46, 1.78, 6.91], [2.21, 12.54, 5.51], [0.37, 7.78, 7.55], [7.44, 3.33, 10.1], [10.36, 14.1, 13.43], [1.3, 0.77, 8.49], [1.86, 8.19, 11.0], [4.41, 11.88, 2.55], [7.92, 5.11, 2.2], [10.93, 11.15, 6.71], [4.62, 10.59, 11.81], [4.59, 7.24, 1.7], [1.37, 10.0, 9.53], [9.54, 14.32, 5.0], [13.38, 6.07, 2.06], [3.75, 6.79, 7.49], [6.31, 13.8, 3.23], [13.87, 1.34, 1.87], [9.76, 5.48, 0.71], [0.32, 13.91, 2.64], [12.05, 10.05, 3.19], [5.17, 5.13, 8.45], [5.02, 11.07, 8.03], [7.91, 9.1, 2.2], [0.03, 10.21, 2.76], [3.38, 14.25, 8.66], [8.32, 6.8, 7.44], [11.34, 5.33, 6.53], [10.78, 5.31, 10.11], [9.63, 12.24, 1.77], [8.65, 8.35, 4.32], [9.62, 3.05, 13.44], [11.69, 1.18, 2.89], [9.8, 5.33, 4.69], [14.39, 9.54, 6.06], [10.15, 8.6, 12.95], [6.08, 14.35, 9.96], [3.76, 3.31, 8.84], [7.18, 10.68, 7.18], [9.11, 13.87, 8.07], [9.27, 3.01, 4.64], [14.23, 4.02, 11.67], [13.01, 7.46, 8.93], [12.02, 8.17, 14.29], [6.74, 13.28, 13.92], [5.15, 6.82, 12.42], [5.01, 10.21, 4.06], [8.25, 13.42, 10.18], [2.02, 6.72, 3.96], [14.29, 14.2, 13.24], [12.52, 13.67, 9.76], [5.22, 3.96, 14.15], [13.52, 0.13, 6.06], [1.76, 11.63, 14.44], [7.83, 7.47, 9.69], [1.49, 12.04, 10.72], [6.96, 10.46, 11.5]]}}, "density": {"method": "The volume that r²SCAN+rVV10 gave in our DFT code, after its own quench.", "known_error": "It wasn't checked against measurements of glasses with Sb or Te.", "g_per_cm3": 4.87}, "thermal_conductivity": {"method": "Calculated by the harmonic theory of Allen and Feldman, in r²SCAN+rVV10 without spin, by our plane-wave PAW DFT code. That relaxed the cell's atoms again at its volume, to 0.003 eV/Å, and found its force constants by perturbation theory, at 300 eV and Γ. They were interpolated to 4×4×4 wavevectors, with the long-ranged forces of the Born charges. A mode's diffusivity sums its couplings to the others by the heat flux, and we gave that sum's delta function a Gaussian's standard deviation of 0.32 meV, which is four spacings of the lower half of the modes. The modes have Bose–Einstein statistics, and the structure is frozen at every temperature. Anharmonicity, the long free paths of sound waves, any electrons' heat and a film's interfaces are left out.", "known_error": "It usually reads low, and it failed its check on changes. For about 35 chalcogenide glasses and films at room temperature, it gave a median of about 0.75 of the measured value, and 0.6 to 1.15 for eight in ten. Most bulk selenides read about 0.7, as did Ge₂Sb₂Te₅, the best-measured film, while one laboratory's films and two Te-rich glasses mostly read high. It followed the changes among bulk Ge–Ga–Se glasses, but among like tellurides it did worse than assuming none. Other temperatures are unchecked, and many such glasses soften or crystallise below 600 K. Those checks were on cells that learned potentials had cooled, and none has tested cells that DFT cooled.", "at_300_k_w_per_m_k": 0.152, "along_x_y_and_z_at_300_k_w_per_m_k": [0.161, 0.137, 0.158], "by_temperature_w_per_m_k": {"100 K": 0.139, "150 K": 0.147, "200 K": 0.15, "250 K": 0.151, "300 K": 0.152, "400 K": 0.153, "500 K": 0.154, "600 K": 0.154}}, "dielectric_response": {"method": "Perturbation theory in r²SCAN+rVV10 by our DFT code, on one shifted k-point, with the ions' part from the harmonic modes at Γ. One soft mode can dominate that part in a cell.", "known_error": "These weren't checked against measurements, and defect levels in a quenched cell's gap can inflate them. In 99 chalcogenide cells the electronic constant was a median 6% above that of a method in VASP, and the static one 9%.", "electronic_dielectric_constant": 9.53, "static_dielectric_constant": 24.5, "mean_born_charges_e": {"Sb": 2.9, "Se": -1.02}}, "run_times": ["r²SCAN+rVV10 relaxation, perturbation theory with a field and Allen–Feldman sums in our DFT code (100 atoms): 4,299 s on 16 vCPUs (Intel Xeon)."]}